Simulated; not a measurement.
{"formula": "Zr3Co2Ru", "space_group": "P4/mmm", "property": "magnetic ground state among collinear orders", "method": {"name": "r²SCAN", "program": "dft", "known_error": "On metals of V to Ni other than oxides and halides in our tests, it told rightly whether a magnet has a net moment or is an antiferromagnet in 82 of 96, made strong magnets' net moments 14% too large on average, and gave moments to 13 of 22 that have no magnetic order. Its competing phases and elements may have used any of our builds. Put on one zero, their energies agreed within 0.13 meV per atom in nine of ten, but about one magnetic run in fifty ended in another state."}, "notes": ["The moments are spins alone, and a site's is that within a sphere whose radius is about 0.4 of its atom's shortest bond.", "A label such as Zr1 counts that element's sites, in the structure's order.", "The polarisation is averaged over about 0.1 eV.", "Moments that are too large can reverse the polarisation's sign, as they do in iron.", "r²SCAN puts the magnetic metals Cr, Fe and Co too low in energy beside many of their compounds, so one that has been made can seem unstable, most of all where that element is among its competing phases.", "In our tests r²SCAN made most magnetic metals' net moments too large, a few by over half. A weak moment can be several times too large, and even a large one may not be real."], "caution": "Some of these results are doubtful; see the notes after them.", "structure": {"cell": {"a": 3.223, "c": 9.71}, "sites": [["Zr", "1a", 0, 0, 0], ["Zr", "2g", 0, 0, 0.3303], ["Co", "2h", 0.5, 0.5, 0.1663], ["Ru", "1d", 0.5, 0.5, 0.5]], "relaxed_in": "r²SCAN", "starting_structure": "a calculated one from the Alexandria database"}, "values": {"magnetic_order": "ferromagnetic", "kind_of_order_is_decided_in_this_method": true, "net_moment_μB_per_formula_unit": 2.01, "magnetisation_T": 0.23, "site_moments_μB": {"Zr1": -0.2, "Zr2": -0.1, "Co": 1.51}, "spin_polarisation_at_fermi_level_percent": 46, "list_of_orders": [{"order": "parallel spins", "energy_meV_per_magnetic_atom": 0}, {"order": "spins opposed in none of the Co–Co pairs at 3.22 Å, none at 4.56 Å and all at 6.48 Å", "energy_meV_per_magnetic_atom": 12.1}, {"order": "spins opposed in 1/5 of the Co–Co pairs at 3.22 Å, 3/8 at 4.56 Å and none at 6.48 Å", "energy_meV_per_magnetic_atom": 24}, {"order": "spins opposed in 1/5 of the Co–Co pairs at 3.22 Å, half at 4.56 Å and none at 6.48 Å", "energy_meV_per_magnetic_atom": 58}, {"order": "spins opposed in all of the Co–Co pairs at 3.22 Å, none at 4.56 Å and none at 6.48 Å", "energy_meV_per_magnetic_atom": 131}]}, "ground_state": {"method": "r²SCAN", "program": "dft", "energy_above_hull_meV_per_atom": 6}, "notes_on_the_results": {"notes": ["By their coarse meshes of k-points, the list's energies can be several meV off.", "This is the lowest state found from 14 collinear starts. The list's distances and energies, per Co, are from rougher runs with fewer k-points, on the structure relaxed from parallel spins. With the two compared states relaxed and with the full k-points, the best other state lies 13.4 meV per Co higher. The list leaves out further states, from +77 up."]}}